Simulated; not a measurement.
{"material": "amorphous Lu₀.₇Al₀.₃O₁.₅ on GaN", "family": "amorphous insulators on GaN and silicon carbide", "design": {"channel": "GaN", "host": "Lu", "guest": "Al", "share": 0.3, "nitrogen": 0}, "what": "one cell of amorphous Lu₀.₇Al₀.₃O₁.₅", "formula": "Al12Lu28O60", "method": "Quenched from the melt with the learned potential PET-MAD, which also gave the vibrations, and relaxed with its cell in r²SCAN (our DFT code). The gap with vibrations is from one snapshot, so its difference from the gap at rest is noisy. A gap is at Γ. It passes over one filled level for every 20 anions, and up to as many empty ones that are spread over fewer than ten atoms. The optical permittivity is from r²SCAN in VASP.", "check_against_measurements": {"summary": "Barriers for holes were compared with 18 photoemission values from three groups, mostly of simple oxides on GaN. A change of insulator within one group's values was 0.63 eV off, against 1.03 eV for predicting no change, but among the metal oxides alone it was hardly better than predicting no change. Barriers for electrons failed the same check (1.6 eV off, no better than no change), and oxynitrides, the interface's own dipole and the other properties are unchecked.", "properties": {"barrier for holes": {"bar": "missed, with an error in a change of 0.63 eV, where 0.5 was allowed and predicting no change gives 1.03", "least_change_taken_as_resolved": "0.65 eV"}}, "failed": {"barrier for electrons": "an error in a change of 1.63 eV, against a bar of 0.50 and 1.60 for predicting no change"}}, "known_limit": "Against 12 measured cases on GaN and SiC, ten of this method's conduction edges were within about 0.8 eV, as often high as low. MgO's was about 3 eV too low, and that of an oxide of Al and Ti 1.5 eV too high. So a change in the barrier for electrons between insulators was no better than predicting none.", "caveats": ["By our own rule, a cell is partly crystallised if its cations' strongest Bragg peak is over half a perfect crystal's. Glassy ones have 0.15 to 0.4 of it, and some lie between.", "The hybrid's gaps of these glasses can miss those of real films by about 2 eV either way. Silica's is 9.9 eV against a measured 8.9 (Afanas'ev and Stesmans, 2000), and MgO's barriers on GaN are 2.3 eV for holes and 0.1 for electrons, against a measured 1.2 and 2.8 (Supardan and colleagues, 2019)."], "quench_ps": 14.4, "partly_crystallised": false, "density_g_cm3": 7.428, "optical_permittivity_zz": 3.282, "gap_ev": {"r2scan": 3.79, "hse06": 4.924, "dielectric_dependent_pbe0": 6.171, "dielectric_dependent_pbe0_with_vibrations": 6.048}, "cations": {"Al": {"anions_around": 4.0, "median_bond_angstrom": 1.773}, "Lu": {"anions_around": 6.179, "median_bond_angstrom": 2.229}}, "largest_force_left_ev_angstrom": 0.017, "structure_from_learned_potential": {"lattice_angstrom": [[11.144, 0.0, 0.0], [0.0, 11.144, 0.0], [0.0, 0.0, 11.144]], "sites_fractional": [["O", 0.7662, 0.8485, 0.1824], ["Al", 0.0203, 0.6749, 0.984], ["Lu", 0.5511, 0.0816, 0.1552], ["Al", 0.2898, 0.4131, 0.2393], ["O", 0.3648, 0.5451, 0.5056], ["O", 0.2721, 0.3467, 0.7312], ["O", 0.1667, 0.8671, 0.1547], ["Al", 0.9715, 0.5248, 0.7367], ["Al", 0.463, 0.5486, 0.7529], ["Lu", 0.5062, 0.4681, 0.1059], ["O", 0.5702, 0.8808, 0.0237], ["O", 0.7085, 0.352, 0.3897], ["Lu", 0.2903, 0.9698, 0.2725], ["Lu", 0.207, 0.7495, 0.7633], ["O", 0.0873, 0.6097, 0.665], ["O", 0.855, 0.5636, 0.6339], ["O", 0.8917, 0.5591, 0.3654], ["O", 0.9315, 0.6072, 0.8674], ["Lu", 0.3269, 0.9874, 0.9217], ["O", 0.4393, 0.417, 0.2813], ["Lu", 0.7312, 0.9115, 0.5387], ["Al", 0.0622, 0.9426, 0.067], ["O", 0.0585, 0.8521, 0.6465], ["O", 0.3239, 0.7981, 0.9171], ["O", 0.3419, 0.794, 0.315], ["Lu", 0.8709, 0.4219, 0.4957], ["O", 0.7592, 0.8874, 0.8904], ["Lu", 0.7544, 0.1649, 0.4431], ["O", 0.9655, 0.1273, 0.8462], ["Lu", 0.4307, 0.2419, 0.7104], ["O", 0.9267, 0.2368, 0.4736], ["O", 0.8083, 0.7709, 0.4358], ["Lu", 0.2666, 0.7006, 0.1568], ["O", 0.534, 0.4361, 0.6662], ["O", 0.3231, 0.3994, 0.0798], ["O", 0.1971, 0.9937, 0.7861], ["O", 0.3079, 0.5826, 0.7473], ["Lu", 0.9279, 0.9349, 0.7803], ["O", 0.9518, 0.6029, 0.1078], ["O", 0.5505, 0.6791, 0.7625], ["O", 0.9405, 0.0244, 0.1334], ["Lu", 0.2126, 0.4762, 0.595], ["Lu", 0.9683, 0.2024, 0.0292], ["O", 0.0851, 0.4184, 0.4511], ["Lu", 0.1897, 0.9847, 0.5898], ["O", 0.206, 0.2795, 0.2552], ["Al", 0.4711, 0.1149, 0.4754], ["O", 0.9371, 0.3266, 0.1909], ["O", 0.5879, 0.6165, 0.3964], ["Al", 0.7221, 0.8212, 0.0352], ["O", 0.4417, 0.647, 0.1169], ["O", 0.7026, 0.6748, 0.9822], ["Lu", 0.4369, 0.7173, 0.4598], ["O", 0.597, 0.2645, 0.8155], ["O", 0.6148, 0.0779, 0.5248], ["O", 0.0108, 0.3764, 0.7272], ["O", 0.726, 0.122, 0.2373], ["O", 0.3855, 0.0556, 0.6009], ["O", 0.6501, 0.0903, 0.9778], ["Lu", 0.9448, 0.719, 0.5526], ["O", 0.8251, 0.8014, 0.6754], ["O", 0.1801, 0.0416, 0.4043], ["O", 0.1235, 0.3099, 0.9651], ["O", 0.4996, 0.9602, 0.7969], ["O", 0.5493, 0.8444, 0.5547], ["Lu", 0.739, 0.6694, 0.7802], ["Lu", 0.7455, 0.3179, 0.2052], ["Lu", 0.2565, 0.4617, 0.9074], ["Lu", 0.1554, 0.1922, 0.8061], ["O", 0.7631, 0.3139, 0.6268], ["Al", 0.4504, 0.9157, 0.6512], ["Lu", 0.8105, 0.5075, 0.0028], ["O", 0.0125, 0.8338, 0.9563], ["Al", 0.6686, 0.3782, 0.7314], ["O", 0.8352, 0.0405, 0.6483], ["Al", 0.6212, 0.9665, 0.8935], ["O", 0.4436, 0.2651, 0.5139], ["O", 0.4565, 0.0658, 0.3271], ["Al", 0.8265, 0.9895, 0.2393], ["Lu", 0.7433, 0.6625, 0.3005], ["O", 0.5724, 0.2744, 0.0944], ["Lu", 0.9199, 0.2077, 0.673], ["O", 0.1392, 0.0739, 0.0168], ["O", 0.4562, 0.5087, 0.9098], ["O", 0.204, 0.5448, 0.2451], ["O", 0.1115, 0.1627, 0.6154], ["O", 0.3205, 0.8242, 0.626], ["O", 0.7953, 0.3028, 0.9988], ["Lu", 0.1062, 0.221, 0.4217], ["O", 0.6976, 0.4986, 0.1581], ["O", 0.3386, 0.1809, 0.8842], ["O", 0.8384, 0.9993, 0.3938], ["Lu", 0.4878, 0.7141, 0.9491], ["Lu", 0.5204, 0.4357, 0.4514], ["Al", 0.6536, 0.2427, 0.9587], ["O", 0.3681, 0.053, 0.1046], ["Lu", 0.2629, 0.2157, 0.0722], ["O", 0.7275, 0.4807, 0.8307], ["O", 0.1668, 0.6218, 0.9687], ["Lu", 0.0235, 0.4853, 0.2533]]}, "structure_after_r2scan": {"lattice_angstrom": [[11.158, 0.055, 0.133], [0.055, 11.231, -0.248], [0.133, -0.248, 11.037]], "sites_fractional": [["O", 0.7622, 0.8551, 0.1815], ["Al", 0.0168, 0.6772, 0.9917], ["Lu", 0.5542, 0.0794, 0.1485], ["Al", 0.2888, 0.4175, 0.245], ["O", 0.3669, 0.5468, 0.5101], ["O", 0.2718, 0.3467, 0.7322], ["O", 0.1656, 0.8689, 0.1562], ["Al", 0.9722, 0.5265, 0.738], ["Al", 0.4608, 0.5495, 0.7529], ["Lu", 0.5047, 0.4706, 0.1043], ["O", 0.5679, 0.8877, 0.024], ["O", 0.7088, 0.3558, 0.3922], ["Lu", 0.2971, 0.9678, 0.2682], ["Lu", 0.2077, 0.7557, 0.7599], ["O", 0.0884, 0.6107, 0.6701], ["O", 0.8576, 0.5629, 0.6356], ["O", 0.894, 0.5563, 0.3713], ["O", 0.9305, 0.609, 0.873], ["Lu", 0.3271, 0.9874, 0.9184], ["O", 0.4384, 0.4213, 0.2816], ["Lu", 0.7352, 0.9142, 0.5368], ["Al", 0.0652, 0.9441, 0.0676], ["O", 0.0599, 0.8489, 0.6385], ["O", 0.3209, 0.7994, 0.9165], ["O", 0.3349, 0.7949, 0.3216], ["Lu", 0.8778, 0.418, 0.4976], ["O", 0.7587, 0.8761, 0.8883], ["Lu", 0.7485, 0.1719, 0.4466], ["O", 0.97, 0.1254, 0.8444], ["Lu", 0.4328, 0.2419, 0.7092], ["O", 0.9286, 0.2301, 0.4709], ["O", 0.819, 0.7741, 0.4276], ["Lu", 0.2584, 0.6979, 0.1633], ["O", 0.5343, 0.4335, 0.6649], ["O", 0.3206, 0.4029, 0.0821], ["O", 0.1984, 0.9881, 0.7819], ["O", 0.3054, 0.5838, 0.7524], ["Lu", 0.9289, 0.9329, 0.7776], ["O", 0.9422, 0.6078, 0.1153], ["O", 0.5499, 0.6774, 0.764], ["O", 0.9401, 0.0272, 0.1322], ["Lu", 0.2152, 0.4754, 0.5991], ["Lu", 0.9693, 0.2013, 0.0292], ["O", 0.0841, 0.4161, 0.4592], ["Lu", 0.1911, 0.9796, 0.5829], ["O", 0.2061, 0.2851, 0.2575], ["Al", 0.4728, 0.1115, 0.4737], ["O", 0.9329, 0.3288, 0.1886], ["O", 0.5924, 0.6141, 0.3973], ["Al", 0.7173, 0.8213, 0.036], ["O", 0.4352, 0.649, 0.1202], ["O", 0.6952, 0.6743, 0.9865], ["Lu", 0.4361, 0.7162, 0.4583], ["O", 0.5965, 0.2676, 0.8148], ["O", 0.6133, 0.0813, 0.5327], ["O", 0.007, 0.3774, 0.7277], ["O", 0.7238, 0.1261, 0.2356], ["O", 0.3843, 0.0543, 0.5987], ["O", 0.6575, 0.0889, 0.9682], ["Lu", 0.9455, 0.712, 0.5461], ["O", 0.825, 0.7996, 0.6709], ["O", 0.1866, 0.0436, 0.4011], ["O", 0.1235, 0.3084, 0.9681], ["O", 0.5008, 0.9573, 0.7947], ["O", 0.5532, 0.8456, 0.5463], ["Lu", 0.739, 0.6723, 0.7807], ["Lu", 0.7418, 0.3191, 0.204], ["Lu", 0.2544, 0.4627, 0.9113], ["Lu", 0.1586, 0.1894, 0.8041], ["O", 0.7645, 0.3098, 0.6252], ["Al", 0.4526, 0.9178, 0.6465], ["Lu", 0.8077, 0.5065, 0.0001], ["O", 0.0169, 0.8325, 0.9558], ["Al", 0.6672, 0.3784, 0.7314], ["O", 0.833, 0.0386, 0.6569], ["Al", 0.6233, 0.9617, 0.8884], ["O", 0.4428, 0.2632, 0.5082], ["O", 0.4647, 0.0558, 0.3244], ["Al", 0.8236, 0.994, 0.2375], ["Lu", 0.7482, 0.6588, 0.2984], ["O", 0.572, 0.2738, 0.0925], ["Lu", 0.9206, 0.2049, 0.6746], ["O", 0.1418, 0.0734, 0.0185], ["O", 0.4534, 0.5098, 0.9096], ["O", 0.2004, 0.5476, 0.2573], ["O", 0.1118, 0.1583, 0.6148], ["O", 0.3257, 0.8227, 0.6217], ["O", 0.7955, 0.3029, 0.9932], ["Lu", 0.1101, 0.2205, 0.4248], ["O", 0.694, 0.4981, 0.1583], ["O", 0.3406, 0.1787, 0.8788], ["O", 0.8307, 0.0048, 0.3929], ["Lu", 0.4835, 0.7157, 0.9535], ["Lu", 0.5229, 0.4354, 0.451], ["Al", 0.6557, 0.24, 0.9545], ["O", 0.3697, 0.0579, 0.1024], ["Lu", 0.2646, 0.2183, 0.0721], ["O", 0.7272, 0.4841, 0.8283], ["O", 0.1624, 0.6181, 0.989], ["Lu", 0.0214, 0.4851, 0.2476]]}, "run_times": ["r²SCAN and HSE06 on the channel's crystal in our DFT code (4 atoms): 11 s on 16 vCPUs (Intel Xeon).", "melt, quench and vibrations of the glass with PET-MAD, 6 runs (100 atoms): 756 to 827 s each on 4 vCPUs (Intel Xeon).", "r²SCAN relaxation of the glass in our DFT code, 6 runs (100 atoms): 204 to 992 s each on 16 vCPUs (AMD EPYC, Intel Xeon).", "levels of the glass in our DFT code, once with HSE06 and twice with dielectric-dependent PBE0, 6 runs (100 atoms): 397 to 577 s each on 16 vCPUs (AMD EPYC).", "melt and quench of the insulator on the channel with PET-MAD, 10 runs (287 atoms): 1,180 to 1,779 s each on 16 vCPUs (AMD EPYC).", "r²SCAN relaxation of the stack in our DFT code, 10 runs (377 atoms): 473 to 991 s each on 16 vCPUs (Intel Xeon)."]}